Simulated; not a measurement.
{"formula": "NbIr5", "space_group": "Cmmm", "property": "plasma frequency and Fermi velocity", "method": {"name": "r²SCAN", "program": "The DFT code and BoltzTraP2 26.3.1", "known_error": "In our tests on 28 metals, its plasma frequencies missed the measured ones by 13% in the median and were mostly too high, most of all in the magnets Fe and FeSn, at 1.7 and 2.6 times the measured."}, "notes": ["BoltzTraP2 interpolated the bands from 2508 irreducible k-points. The sums over the Fermi surface are at 300 K, without spin–orbit coupling. The plasma frequency is Drude's, unscreened. All electrons are taken to have one mean free path λ, which isn't calculated. Correlations that make electrons heavier are left out."], "structure": {"cell": {"a": 3.884, "b": 11.642, "c": 3.89}, "sites": [["Nb", "2a", 0, 0, 0], ["Ir", "2c", 0.5, 0, 0.5], ["Ir", "4i", 0, 0.3377, 0], ["Ir", "4j", 0, 0.1686, 0.5]], "relaxed_in": "r²SCAN", "starting_structure": "a calculated one from the Alexandria database"}, "values": {"plasma_frequency_eV": 5.58, "rms_fermi_velocity_1e5_m_per_s": 5.56, "resistivity_times_mean_free_path_1e-16_ohm_m2": 9.52, "lowest_plasma_frequency_eV": 4.22, "highest_plasma_frequency_eV": 6.49, "resistivity_times_mean_free_path_along_best_axis_1e-16_ohm_m2": 7.31, "resistivity_times_mean_free_path_along_worst_axis_1e-16_ohm_m2": 14.8}, "ground_state": {"method": "r²SCAN", "program": "dft", "energy_above_hull_meV_per_atom": 40, "magnetic_order": "none"}, "notes_on_the_results": {"notes": ["The plasma frequency is 6.49 eV along c, 5.78 along a and 4.22 along b, with a root mean square of 5.58. On their own k-mesh, these sums have 0.56 states per eV and atom at the Fermi level.", "The resistivity times λ is 7.31 × 10⁻¹⁶ Ω m² along c, 9.04 along a and 14.8 along b, with a harmonic mean of 9.52."]}, "run_times": {"this_property": ["r²SCAN single point with band energies, 4 runs (6 atoms, 480 k-points): from 8 s (bands at 149 k-points) to 14 s (bands at 320 k-points) on 4 vCPUs (AMD EPYC), summing to 49 s.", "r²SCAN single point with band energies, 4 runs (6 atoms, 480 k-points): from 7 s (bands at 375 k-points) to 12 s (bands at 961 k-points) on 16 vCPUs (AMD EPYC), summing to 41 s.", "BoltzTraP2, band interpolation and Boltzmann transport, 4 runs (6 atoms, 7 bands): from 6 s (149 irreducible k-points) to 33 s (2,508 irreducible k-points) on 4 vCPUs (Intel Xeon), summing to 59 s.", "Together these used 18 vCPU-minutes."]}}